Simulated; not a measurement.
{"formula": "V3CrPd12", "space_group": "P4/mmm", "property": "Bader charges", "method": {"name": "r²SCAN, with Bader's analysis of the density", "program": "our DFT code", "known_error": "In our tests on over 100 crystals, our DFT code's and VASP's mean charges of an element differed by 0.01 e in the median, and by about 0.3 e at most, in perchlorates, where our DFT code's match a calculation with all the electrons."}, "notes": ["A Bader charge is not an oxidation state: in a salt it's usually smaller, and in an alloy it also counts how the atoms share the space.", "Our own script averages the atoms' charges, and gives any maximum of the density on a bond between two like atoms of a non-metal or metalloid to those atoms.", "Electrons between the atoms, as in an electride, count as an atom's unless the density has a maximum there.", "The remaining notes are on the crystal's structure and ground state.", "r²SCAN can give a metal moments that are too large, or that the real one lacks, and can choose the wrong order."], "values": {"mean_charges_e": {"V": 1.27, "Cr": 0.99, "Pd": -0.4}, "mean_basin_volumes_Å3": {"V": 10.1, "Cr": 10.9, "Pd": 16.1}}, "structure": {"cell": {"a": 3.878, "c": 15.593}, "sites": [["V", "1a", 0, 0, 0], ["V", "2g", 0, 0, 0.2516], ["Cr", "1b", 0, 0, 0.5], ["Pd", "1c", 0.5, 0.5, 0], ["Pd", "1d", 0.5, 0.5, 0.5], ["Pd", "2h", 0.5, 0.5, 0.2484], ["Pd", "4i", 0, 0.5, 0.1244], ["Pd", "4i", 0, 0.5, 0.3721]], "relaxed_in": "r²SCAN", "starting_structure": "a calculated one from the Alexandria database"}, "ground_state": {"method": "r²SCAN", "program": "our DFT code", "energy_above_hull_meV_per_atom": 0, "magnetic_order": "antiferromagnetic"}, "run_times": {"this_property": ["Our DFT code, r²SCAN single point with Bader charges (32 atoms, 384 k-points, spin-polarised): 77 s on 16 vCPUs (AMD EPYC)."]}}